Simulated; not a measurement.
{"formula": "KB3O5", "space_group": "P2_1/c", "property": "a structure, formation energy and energy above competing phases from up to four learned potentials", "method": {"name": "a look by learned potentials, starting from the crystal as relaxed in r²SCAN", "program": "UPET 0.3.1; MACE 0.3.16; ASE 3.30", "run_in": "the learned potential PET-MAD", "as_run": ["Learned potentials relaxed the crystal again, with its symmetry kept, so the structure and all values here come from their relaxations and not from DFT's. They give no moments and no gap. This is PET-MAD's structure."], "in_general": "Up to four learned potentials, and not DFT, relax the crystal, its elements and its likeliest competing phases: PET-MAD 1.6 and PET-OMATPES, which learned r²SCAN, and PET-OMat and MACE-MPA-0, which learned PBE. The first that suits it gives the values. None has dispersion or tells magnetic orders apart. For nine in ten dense, nonmagnetic crystals, volume was within 1% of r²SCAN's, and energy above competing phases within 25 meV per atom. ASE relaxes each structure, and our own scripts compare their energies. A gas is taken as a solid, with a fixed correction to r²SCAN's gas in the potentials that learned that functional."}, "notes": ["potential | learned from | space group | volume (Å³ per atom) | formation energy (eV per atom) | height above the lowest mixture (meV per atom) | height above the formula's lowest other listed structure (meV per atom)", "Fixed settings of the potentials' relaxations of a crystal and its competing phases, unless a run says otherwise: BFGS moves the atoms and the cell together, in steps of up to 0.15 Å, until the forces are under 0.003 eV/Å or ten energies in a row lie within 0.04 meV per atom. It stops after 300 steps, or fewer in a cell of over 20 atoms, and has then settled only if its energy moved by under 2 meV per atom in the last fifth of those steps."], "values": {"volume_in_a_learned_potential_at_its_own_relaxed_structure_in_Å³_per_atom": 12.04, "formation_energy_in_a_learned_potential_at_its_own_relaxed_structures_in_eV_per_atom": -2.599, "energy_above_competing_phases_in_a_learned_potential_at_its_own_relaxed_structures_in_meV_per_atom": 1}, "structure": {"cell": {"a": 9.299, "b": 6.649, "c": 21.12, "beta": 94.39}, "sites": [["K", "4e", 0.0684, 0.0474, 0.2623], ["K", "4e", 0.2321, 0.6964, 0.5375], ["K", "4e", 0.4023, 0.6873, 0.3829], ["B", "4e", 0.0172, 0.2023, 0.1119], ["B", "4e", 0.1048, 0.1418, 0.9003], ["B", "4e", 0.1478, 0.004, 0.421], ["B", "4e", 0.2017, 0.0741, 0.6671], ["B", "4e", 0.2583, 0.2402, 0.5711], ["B", "4e", 0.3315, 0.2488, 0.9636], ["B", "4e", 0.3536, 0.703, 0.2162], ["B", "4e", 0.4158, 0.0164, 0.2793], ["B", "4e", 0.4858, 0.2158, 0.3719], ["O", "4e", 0.017, 0.004, 0.8695], ["O", "4e", 0.0618, 0.1564, 0.393], ["O", "4e", 0.0817, 0.1928, 0.6688], ["O", "4e", 0.1135, 0.6933, 0.9133], ["O", "4e", 0.1208, 0.1911, 0.0626], ["O", "4e", 0.2213, 0.9206, 0.7086], ["O", "4e", 0.2294, 0.0961, 0.9346], ["O", "4e", 0.2703, 0.047, 0.4575], ["O", "4e", 0.3007, 0.1173, 0.6226], ["O", "4e", 0.3219, 0.8702, 0.2579], ["O", "4e", 0.3612, 0.2086, 0.0314], ["O", "4e", 0.3825, 0.1, 0.3373], ["O", "4e", 0.3932, 0.7231, 0.6545], ["O", "4e", 0.4661, 0.2286, 0.9325], ["O", "4e", 0.4676, 0.5778, 0.2493]], "relaxed_in": "r²SCAN", "starting_structure": "one from the Crystallography Open Database (Filatov et al., 2004), in which we moved two misplaced O atoms to complete its borate groups"}, "notes_on_the_results": {"notes": ["Learned potentials relaxed the crystal again, with its symmetry kept, so the structure and all values here come from their relaxations and not from DFT's. They give no moments and no gap. This is PET-MAD's structure.", "Relaxed KB₃O₅: space group P2_1/c, 108 atoms in the primitive cell, 12.04 Å³ per atom, 2.32 g/cm³", "{\"group\": \"P2_1/c\", \"cell\": {\"a\": 9.301, \"b\": 6.647, \"c\": 21.103, \"beta\": 94.38}, \"sites\": [[\"K\", \"4e\", 0.0673, 0.0459, 0.2622], [\"K\", \"4e\", 0.2323, 0.6985, 0.5371], [\"K\", \"4e\", 0.4021, 0.6874, 0.3832], [\"B\", \"4e\", 0.0177, 0.2029, 0.1119], [\"B\", \"4e\", 0.1047, 0.141, 0.9003], [\"B\", \"4e\", 0.1476, 0.0048, 0.4208], [\"B\", \"4e\", 0.2026, 0.074, 0.6671], [\"B\", \"4e\", 0.2585, 0.2399, 0.5709], [\"B\", \"4e\", 0.3313, 0.2479, 0.9635], [\"B\", \"4e\", 0.3538, 0.7032, 0.2166], [\"B\", \"4e\", 0.4154, 0.017, 0.2792], [\"B\", \"4e\", 0.4856, 0.2167, 0.3717], [\"O\", \"4e\", 0.0168, 0.0034, 0.8696], [\"O\", \"4e\", 0.062, 0.1574, 0.3928], [\"O\", \"4e\", 0.0827, 0.1928, 0.6689], [\"O\", \"4e\", 0.1133, 0.6924, 0.913], [\"O\", \"4e\", 0.1208, 0.1926, 0.0624], [\"O\", \"4e\", 0.2224, 0.9219, 0.7091], [\"O\", \"4e\", 0.229, 0.0953, 0.9348], [\"O\", \"4e\", 0.2706, 0.0477, 0.457], [\"O\", \"4e\", 0.3007, 0.1153, 0.6221], [\"O\", \"4e\", 0.3215, 0.8702, 0.2582], [\"O\", \"4e\", 0.3618, 0.2081, 0.0314], [\"O\", \"4e\", 0.3825, 0.1007, 0.3371], [\"O\", \"4e\", 0.3932, 0.723, 0.6548], [\"O\", \"4e\", 0.4657, 0.2264, 0.9321], [\"O\", \"4e\", 0.4684, 0.5785, 0.2498]]}", "Neighbours: K1 has 7 O (6 at 2.63 to 2.86 and 1 at 3.24 Å) [2 more O at 3.55 to 3.64 Å]. K2 has 10 O (7 at 2.81 to 2.97 and 3 at 3.34 to 3.41 Å) [1 more O at 3.76 Å]. K3 has 10 O at 2.74 to 3.46 Å [1 more O at 3.79 Å]. B1, B6 and B7 have 4 O at 1.46 to 1.49 Å. B2, B3, B4, B5, B8 and B9 have 3 O at 1.35 to 1.40 Å. O1, O2 and O13 have 2 B at 1.36 to 1.47 Å (120 to 130° apart) and 2 K (1 at 2.81 to 2.86 and 1 at 3.35 to 3.46 Å). O3, O4, O7 and O10 have 2 B at 1.35 to 1.49 Å (122 to 133° apart) and 2 K at 2.63 to 2.95 Å. O5, O6 and O15 have 2 B at 1.35 to 1.48 Å (122 to 124° apart) and 1 K at 2.82 to 3.02 Å. O8, O9, O12 and O14 have 2 B at 1.36 to 1.47 Å (119 to 125° apart) and 2 K at 2.84 to 3.34 Å. O11 has 2 B at 1.36 and 1.46 Å (117° apart) and 2 K at 2.74 and 2.97 Å. The shortest K–B distance is 3.11 Å and K–K 3.57 Å.", "PET-MAD | r²SCAN | P2_1/c | 12.04 | −2.599 | 1 | −4", "PET-OMATPES | r²SCAN | P2_1/c | 12.04 | −2.581 | 1 | 1", "PET-OMat | PBE | P2_1/c | 12.59 | −2.423 | 0 | −16", "MACE-MPA-0 | PBE | P2_1/c | 12.72 | −2.385 | 1 | −24", "Each potential's energies are on its own scale. It relaxed the elements too, and the listed phases that were likeliest to compete: 3 compounds of other formulas and one other structure of this formula. In PET-MAD the energy above these competing phases is 1 meV per atom, which is the height above the mixture. The crystal lies within 5 meV per atom of the lowest other listed structure in that potential, which counts as a tie.", "In each potential, the lowest mixture is 68% K₅B₁₉O₃₁ (from the Materials Project, space group C2/c) and 32% K₂B₄O₇ (from the Materials Project, space group P-1), by atoms. In each potential, the formula's lowest other listed structure is KB₃O₅ (from the Materials Project, space group C2/c).", "Relaxing the crystal took 21 steps in PET-MAD, 27 steps in PET-OMATPES (from PET-MAD's result), 54 steps in PET-OMat and 55 steps in MACE-MPA-0."]}, "run_times": {"this_calculation": ["The learned potentials MACE-MPA-0, PET-MAD, PET-OMat and PET-OMATPES, relaxation in each, 10 runs: from 28 s (12 atoms) to 6.4 min (108 atoms) on 4 vCPUs, summing to 26 min."]}}